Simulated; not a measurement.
{"formula": "LaCoIn4", "space_group": "Pmma", "property": "orbital make-up of the electronic states", "method": {"name": "r²SCAN, with Löwdin's projections of the states", "program": "our DFT code", "known_error": "In our tests on 61 crystals, our DFT code and VASP agreed within 0.05 eV on a centre and 1 point on a share nine times in ten, but another choice of orbitals often changes a share by 10 to 60% of itself, and typically moves a centre by 0.1 eV, or by 0.3 for an early metal's d and 0.7 for a metal's p."}, "notes": ["Our DFT code projects the states on free atoms' orbitals, made orthogonal by Löwdin's method, and our own script averages over energy, so counts and shares are approximate.", "A shell's centre is the mean energy of the middle 80% of its filled states, over all its element's atoms, and its marks are the means around their 10% and 90% points. Its count includes its share of the bonds, so a formally empty shell has one too.", "Energies are from the Fermi level, and states are counted down to −12 eV, or −17 for La 5d, In 5s and In 5p. A shell may have gaps between its marks, so its centre is a mean and needn't be a level. Weight in a distant band can pull a mark far out, and the centre too.", "Densities of states are of both spins, and are converged to about 5%, except beside narrow peaks and in dips. Those at the Fermi level are averaged over about 0.1 eV, so beside a steep edge they take in its tail.", "The rest of the states lies in shells that aren't named, such as most elements' outer s, or in no orbital, as between the atoms. Most metals' empty p shells aren't projected on, so their neighbours' counts and shares take in part of that weight.", "The d shell of La is wide enough to take in part of the neighbours' states, so its weight in the filled states and at the Fermi level can be too high.", "The f shell of La is empty in the free atom, so its count is mixed in from other states, and its weight in the filled states and at the Fermi level depends much on the projection.", "These states are calculated without spin–orbit coupling, which would split In 5p.", "The remaining notes are on the crystal's structure and ground state.", "r²SCAN puts the magnetic metals Cr, Fe and Co too low in energy beside many of their compounds, so one that has been made can seem unstable, most of all where that element is among its competing phases."], "caution": "The crystal's structure or ground state is in some doubt; see the notes after the results.", "values": {"filled_shells": {"La 5d": {"electrons_per_atom": 2.2, "centre_eV": -2.47, "lower_mark_eV": -6.2, "upper_mark_eV": -0.7}, "La 4f": {"electrons_per_atom": 0.2, "centre_eV": -1.49, "lower_mark_eV": -3.9, "upper_mark_eV": -0.4}, "Co 3d": {"electrons_per_atom": 8.0, "centre_eV": -1.79, "lower_mark_eV": -2.9, "upper_mark_eV": -0.9}, "In 5s": {"electrons_per_atom": 1.1, "centre_eV": -5.99, "lower_mark_eV": -9.2, "upper_mark_eV": -2.5}, "In 5p": {"electrons_per_atom": 2.0, "centre_eV": -3.45, "lower_mark_eV": -7.8, "upper_mark_eV": -1.0}}, "states_at_the_fermi_level_per_eV_per_atom": 0.29, "mean_states_per_eV_per_atom_in_ranges_from_the_fermi_level": {"−1.5 to 0 eV": 0.64, "−0.3 to 0 eV": 0.15, "0 to 0.3 eV": 0.57, "0 to 1.5 eV": 0.76}, "shares_at_the_fermi_level_percent": {"Co 3d": 31, "In 5p": 24, "La 5d": 23, "In 5s": 13, "La 4f": 5, "the rest": 4}, "states_at_the_fermi_level_per_eV_per_atom_of_its_element": {"La 5d": 0.4, "La 4f": 0.084, "Co 3d": 0.55, "In 5s": 0.058, "In 5p": 0.1}}, "structure": {"cell": {"a": 8.389, "b": 4.391, "c": 7.423}, "sites": [["La", "2e", 0.25, 0, 0.3925], ["Co", "2e", 0.25, 0, 0.805], ["In", "2a", 0, 0, 0], ["In", "2f", 0.25, 0.5, 0.0574], ["In", "4j", 0.0697, 0.5, 0.6903]], "relaxed_in": "r²SCAN", "starting_structure": "a calculated one from the Alexandria database"}, "ground_state": {"method": "r²SCAN", "program": "our DFT code", "energy_above_hull_meV_per_atom": 75, "magnetic_order": "antiferromagnetic"}, "notes_on_the_results": {"notes": ["Within 1.5 eV of the Fermi level the density of states, per eV and atom and averaged over about 0.1 eV, is highest (1.39) at the upper end of that range. Within 1.5 eV of the Fermi level it is lowest (0.14) at −0.15 eV.", "The remaining notes are on the crystal's structure and ground state.", "Another structure of this formula, one built by analogy with a form of LaNiIn₄, in space group Cmcm, lies 35 meV per atom below the crystal.", "Only some starts reach its moments, and DFT often gives such a metal moments that the real one lacks, so this one's may not be real."]}, "run_times": {"this_property": ["Our DFT code, r²SCAN single point with density of states (12 atoms, 200 k-points, 1,080-point k-mesh for the density of states, spin-polarised): 2.7 min on 16 vCPUs (Intel Xeon)."]}}